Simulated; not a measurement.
{"formula": "Ti3Tc2Ag", "space_group": "P4/mmm", "property": "relaxed structure and formation energy", "method": {"name": "r²SCAN", "program": "dft", "known_error": "On alloys and other crystals with few anions or none in our tests, it missed measured formation enthalpies by 0.05 eV per atom and volumes by 1.5% on average. Its competing phases and elements may have used any of our builds. Put on one zero, their energies agreed within 0.13 meV per atom in nine of ten, but about one magnetic run in fifty ended in another state."}, "notes": ["A learned potential took the relaxation's first steps, and DFT finished it. No distortion of lower symmetry was looked for, except any that an order of spins or orbitals brings, so the crystal may be unstable against one.", "The hull is built from a list of measured and predicted phases of these elements, in the same method. Most of those were relaxed by a learned potential and then loosely by DFT, which in a few left the potential's cell as it was.", "In our tests the cohesive energies of 22 transition metals missed by 0.4 eV per atom on average, and a compound carries its elements' errors in proportion.", "The density takes Tc's mass number as 98.", "The states at the Fermi level are averaged over about 0.1 eV.", "A label such as Ti1 counts that element's sites, in the structure's order.", "The formation energy is relative to ω-Ti (lower in r²SCAN than its usual form), hcp Tc and fcc Ag.", "Our list of phases has no other structure of this formula, so none was compared.", "Technetium has no stable isotope, so this crystal is radioactive."], "values": {"formation_energy_eV_per_atom": -0.399, "energy_above_hull_meV_per_atom": 0, "cohesive_energy_eV_per_atom": 5.31, "band_gap_eV": 0.0, "states_at_fermi_level_per_eV_per_atom": 0.71, "unenhanced_sommerfeld_coefficient_mJ_per_K2_per_mol_of_atoms": 1.66, "density_g_per_cm3": 7.91, "volume_Å3_per_atom": 15.64, "magnetic_order": "none", "dimensions_of_bonding": 3, "is_polar": false, "nearest_neighbours_Å": {"Ti–Tc": 2.61, "Ti–Ag": 2.88}, "neighbours": {"Ti1": "8 Tc at 2.72 Å and 6 Ti (2 at 2.95 and 4 at 3.13 Å)", "Ti2": "4 Tc at 2.61 Å, 4 Ag at 2.88 Å and 5 Ti (1 at 2.95 and 4 at 3.13 Å)", "Tc": "8 Ti (4 at 2.61 and 4 at 2.72 Å), 5 Tc (4 at 3.13 and 1 at 3.15 Å) and 1 Ag at 3.20 Å", "Ag": "8 Ti at 2.88 Å, 4 Ag at 3.13 Å and 2 Tc at 3.20 Å"}, "lowest_mixture_of_other_formulas": [{"formula": "Ti6Tc5Ag", "space_group": "Immm", "share_of_atoms": 0.8, "formation_energy_eV_per_atom": -0.475, "structure_is_by_analogy": true}, {"formula": "TiAg", "space_group": "P4/nmm", "share_of_atoms": 0.2, "formation_energy_eV_per_atom": -0.054, "structure_is_from": "the Materials Project"}], "energy_above_that_mixture_meV_per_atom": -8}, "structure": {"cell": {"a": 3.134, "c": 9.558}, "sites": [["Ti", "1a", 0, 0, 0], ["Ti", "2g", 0, 0, 0.3082], ["Tc", "2h", 0.5, 0.5, 0.1647], ["Ag", "1d", 0.5, 0.5, 0.5]], "relaxed_in": "r²SCAN", "before_relaxation": {"source": "a calculated one from the Open Quantum Materials Database", "space_group": "P4/mmm", "cell": {"a": 3.133, "c": 9.652}, "sites": [["Ti", "1a", 0, 0, 0], ["Ti", "2g", 0, 0, 0.3066], ["Tc", "2h", 0.5, 0.5, 0.1636], ["Ag", "1d", 0.5, 0.5, 0.5]]}}, "notes_on_the_results": {"notes": ["The relaxed crystal is itself among the listed phases, one from OQMD.", "No lower state came from starting with parallel or opposed spins."]}, "run_times": {"relaxation_and_ground_state": ["The learned potential PET-MAD, first guess at the structure, which DFT may not use (6 atoms): 14 s on 4 vCPUs (AMD EPYC).", "r²SCAN single point, 12 runs: from 7 s (6 atoms, 324 k-points, light settings) to 74 s (12 atoms, 200 k-points, spin-polarised, light settings) on 4 vCPUs (Intel Xeon), summing to 5.2 min.", "r²SCAN relaxation (6 atoms, 392 k-points, 5 steps): 21 s on 4 vCPUs (Intel Xeon).", "r²SCAN single point with band energies (6 atoms, 486 k-points, bands at 234 k-points): 25 s on 4 vCPUs (Intel Xeon).", "Together these used 25 vCPU-minutes."]}}